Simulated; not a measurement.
{"formula": "CuVO4", "space_group": "Imma", "property": "vacancy", "of": {"defect": "O vacancy", "site": ["O", "8i", 0.2406, 0.25, 0.5796], "charge": 0}, "method": {"name": "r²SCAN+rVV10 supercell, relaxed in a fixed cell", "program": "dft", "known_error": "In 25 pure metals the vacancy's energy was 0.3 eV from the measured one on average and up to 1.1 eV off, and O's in twelve oxides 0.8 eV and up to 1.9; no alloy or metallic compound was checked, and of magnetic compounds only two oxides, whose O vacancies were 0.3 and 0.9 eV too high."}, "notes": ["It is in a supercell of 96 atoms that repeats every 11.1 Å.", "Only the neutral defect was calculated, though in a crystal with a gap a charged one may cost less.", "An element's sites are numbered in the order in which the structure lists them."], "caution": "Some of these results are doubtful; see the notes after them.", "structure": {"cell": {"a": 5.588, "b": 6.104, "c": 7.448}, "sites": [["Cu", "4c", 0.25, 0.25, 0.25], ["V", "4e", 0, 0.25, 0.711], ["O", "8h", 0, 0.057, 0.2327], ["O", "8i", 0.2406, 0.25, 0.5796]], "relaxed_in": "r²SCAN+rVV10", "starting_structure": "a calculated one from the Alexandria database"}, "values": {"formation_energy_with_its_atom_put_in_its_element_eV": 0.71, "the_same_with_no_atom_moved_eV": 3.24, "element_as": "O₂ molecules", "change_of_net_moment_muB": 2.0}, "ground_state": {"method": "r²SCAN+rVV10", "program": "dft", "energy_above_hull_meV_per_atom": 83, "magnetic_order": "none"}, "notes_on_the_results": {"notes": ["Of the sites that DFT relaxed, the cheapest is O2.", "Relaxing moves the nearest atom, V, by 0.57 Å outwards. The distances that shorten by 0.4 Å or more, to under 3.6 Å, are 1 O–V from 2.13 to 1.68 Å and 2 O–V from 4.06 to 3.60 Å.", "The crystal's gap in r²SCAN+rVV10 is 0.46 eV, and the vacancy leaves 2.0 electrons in it, about 0.3 eV above the valence band (from 0.1 to 0.6 eV in this cell). In so small a cell, the vacancy's energy can lie 0.5 eV from a lone one's.", "A learned potential (PET-OMat) gave DFT its first guesses. It also pushed the atoms around this vacancy to look for other minima, and the lowest that it reached in that way led DFT to the same energy as another starting structure. From the undistorted crystal, DFT reached the same energy. Also relaxed: O1 from a pushed guess, 0.69 eV higher (its largest move is O's 0.48 Å, its shortest new contact is Cu–O at 2.04 Å and its highest filled level lies about 0.1 eV above the valence band); O1 from its first guess, 1.00 eV higher (its largest move is V's 0.23 Å).", "The crystal lies above a mixture that has elemental O, so O's chemical potential in it may be above the element's, which would raise the energy by as much.", "The remaining notes are on the crystal's structure and ground state.", "Learned potentials relaxed some other structures of this formula and put them higher, and DFT didn't calculate them, so one may still be lower.", "In r²SCAN+rVV10, a gap as narrow as this crystal's is often half the real one, or less."]}, "run_times": {"this_property": ["The learned potential PET-OMat, relaxations of a supercell with a vacancy (95 atoms, 2 defect positions): 1.7 min on 16 vCPUs (Intel Xeon).", "r²SCAN+rVV10 relaxation in a fixed cell, 11 runs (2×2×2 k-mesh): from 49 s (96 atoms, 7 steps) to 12 min (95 atoms, spin-polarised, 9 steps) on 16 vCPUs (Intel Xeon), summing to 30 min.", "r²SCAN+rVV10 single point, 16 runs: from 39 s (95 atoms, 2×2×2 k-mesh, spin-polarised) to 5.3 min (95 atoms, 45 k-points, spin-polarised) on 16 vCPUs, summing to 33 min.", "r²SCAN+rVV10 single point, 2 runs (12 atoms): 8 s (4×4×4 k-mesh) and 17 s (360 k-points) on 4 vCPUs (Intel Xeon).", "Together these used 17 vCPU-hours.", "Its runs, timed or not, include those on the perfect crystal, but not any shared ones behind its element's energy."]}}